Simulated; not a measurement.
{"formula": "NiPSe3", "space_group": "C2/m", "property": "effective masses", "method": {"name": "r²SCAN+rVV10 without spin–orbit coupling or phonons, as the bare bands' conductivity masses, averaged over each edge's carriers at 300 K", "program": "The DFT code and BoltzTraP2 26.3.1", "known_error": "We have no test on magnets, whose masses depend strongly on the functional."}, "notes": ["The layers lie in the ab plane.", "A carrier's mass is the harmonic mean over directions.", "The distance to the next band is the least at one k-point, among the states within 0.1 eV of the edge.", "The moments are held in their order, which a real crystal may have lost at 300 K. Another order, even of nearly the same energy, can halve or double a heavy mass.", "The remaining notes are on the crystal's structure and ground state.", "Without a U, the gap in r²SCAN+rVV10 of a compound with moments on an open d shell can be several times too narrow.", "r²SCAN+rVV10 can choose the wrong magnetic order, or give one to a crystal that really has none."], "caution": "Some of these results are doubtful; see the notes after them.", "structure": {"cell": {"a": 6.132, "b": 10.626, "c": 6.886, "beta": 106.75}, "sites": [["Ni", "4g", 0, 0.167, 0], ["P", "4i", 0.4456, 0, 0.8339], ["Se", "4i", 0.2284, 0, 0.2413], ["Se", "8j", 0.2465, 0.175, 0.7594]], "relaxed_in": "r²SCAN+rVV10", "starting_structure": "a calculated one from the Materials Project"}, "values": {"electron_mass_mₑ": 1.8, "electron_masses_by_direction_mₑ": {"at 12° from the normal to the bc plane": 1.3, "along b": 1.5, "at 12° from c": 5.0}, "electron_mass_within_layers_mₑ": 1.5, "electron_density_of_states_mass_mₑ": 2.4, "effective_density_of_conduction_states_at_300_K_per_cm3": 9.2e+19, "distance_to_the_next_conduction_band_of_its_spin_eV": 0.06, "hole_mass_mₑ": 1.5, "hole_masses_by_direction_mₑ": {"at 36° from the normal to the bc plane": 1.1, "along b": 1.2, "at 36° from c": 4.2}, "hole_mass_within_layers_mₑ": 1.5, "hole_density_of_states_mass_mₑ": 3.3, "effective_density_of_valence_states_at_300_K_per_cm3": 1.5e+20, "distance_to_the_next_valence_band_of_its_spin_eV": 0.0}, "ground_state": {"method": "r²SCAN+rVV10", "program": "dft", "energy_above_hull_meV_per_atom": 0, "magnetic_order": "antiferromagnetic"}, "notes_on_the_results": {"notes": ["HSE06 puts a band edge in another valley, so the masses may differ from these.", "The gap of these bands, 1.22 eV, is well under HSE06's, 2.42, but HSE06 can overstate the gaps of such compounds, so either may be the nearer.", "The magnetic cell is twice as large as the crystal's primitive cell. That folds the bands, so the next band can be the same one, brought from another wavevector."]}, "run_times": {"this_property": ["r²SCAN+rVV10 single point with band energies, 7 runs (20 atoms, 90 k-points, spin-polarised): from 36 s (bands at 1 k-point) to 17 min (bands at 320 k-points) on 16 vCPUs, summing to 38 min.", "BoltzTraP2, band interpolation and Boltzmann transport (20 atoms, 18 bands, 686 irreducible k-points): 23 s on 4 vCPUs (AMD EPYC).", "Together these used 10 vCPU-hours."]}}